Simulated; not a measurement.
{"formula": "MgMn10N8", "space_group": "C2/m", "property": "band gap", "method": {"name": "HSE06, without phonons or spin–orbit coupling", "program": "dft", "known_error": "In our tests HSE06 left no gap in two magnets that are measured to have one of about 1 eV or more."}, "notes": ["The calculation keeps the crystal's symmetry, so it could miss a gap that needs orbitals or charges to order, or atoms to pair.", "The remaining notes are on the crystal's structure and ground state.", "r²SCAN can give a metal moments that are too large, or that the real one lacks, and can choose the wrong order.", "r²SCAN's large moments on Mn made several metals' volumes over 5% too large in our tests."], "caution": "The crystal's structure or ground state is in some doubt; see the notes after the results.", "structure": {"cell": {"a": 14.79, "b": 4.185, "c": 6.604, "beta": 106.37}, "sites": [["Mg", "2a", 0, 0, 0], ["Mn", "4i", 0.0931, 0, 0.4588], ["Mn", "4i", 0.182, 0, 0.9172], ["Mn", "4i", 0.2746, 0, 0.3557], ["Mn", "4i", 0.3572, 0, 0.8058], ["Mn", "4i", 0.4553, 0, 0.2775], ["N", "4i", 0.0482, 0, 0.7228], ["N", "4i", 0.1401, 0, 0.2002], ["N", "4i", 0.3203, 0, 0.0798], ["N", "4i", 0.4041, 0, 0.5477]], "relaxed_in": "r²SCAN", "starting_structure": "a calculated one from the Alexandria database"}, "values": {"band_gap_eV": 0.0}, "ground_state": {"method": "r²SCAN", "program": "dft", "energy_above_hull_meV_per_atom": 66, "band_gap_eV": 0.0, "magnetic_order": "antiferromagnetic"}, "notes_on_the_results": {"notes": ["The remaining notes are on the crystal's structure and ground state.", "Without a U, r²SCAN may turn an insulating nitride with moments into a metal: in our tests HSE06 opened a gap of over 0.3 eV in 12 of 40 such metals."]}, "run_times": {"this_property": ["HSE06 single point with band energies, 2 runs (38 atoms, 48 k-points, bands at 6 k-points, spin-polarised): 98 s to 3.0 min each on 32 vCPUs.", "PBEsol+U single point, 2 runs (38 atoms, 12 k-points, spin-polarised): 15 to 22 s each on 4 vCPUs (AMD EPYC).", "PBEsol+U search for the lowest filling of the orbitals (38 atoms, 12 k-points, spin-polarised, light settings): 32 s on 4 vCPUs (AMD EPYC).", "Together these used 2.5 vCPU-hours."]}}